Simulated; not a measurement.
{"formula": "InGa3As4", "space_group": "P-43m", "property": "point defect", "of": {"defect": "interstitial H"}, "method": {"name": "DD-RSH-CAM supercell at one k-point, with the atoms held where r²SCAN+rVV10 left them after a search in PBEsol, and corrected for its size", "program": "VASP 6.6.1, with our DFT code for the band gap and the permittivities, and pydefect 0.10.1 for the correction", "known_error": "Hydrogen's levels were 0.13 eV from measured ones on average in eight semiconductors."}, "notes": ["Charges from +1 to −1 were calculated, in a supercell of 48 atoms whose images lie 10.0 Å apart. There, at one mean-value k-point, away from Γ, VASP relaxed ten defect structures with PBEsol, and then, with r²SCAN+rVV10, the best at each charge that the defect held. A relaxation stops, often at its first step in the second functional, once it is predicted to gain under 4 meV more in the first or 8 meV in the second, and that gain is counted. One that runs out of steps may have up to 50 meV left. The size correction (after Kumagai and Oba) uses a static permittivity of 14.3.", "Only its likeliest places were calculated, so a lower one may have been missed. Only the nearest neighbours are listed, so longer bonds may be left out."], "caution": "The crystal's structure or ground state is in some doubt; see the notes after the results.", "structure": {"cell": {"a": 5.757}, "sites": [["In", "1a", 0, 0, 0], ["Ga", "3c", 0, 0.5, 0.5], ["As", "4e", 0.2596, 0.2596, 0.2596]], "relaxed_in": "r²SCAN+rVV10", "starting_structure": "an ordered model of a disordered alloy, made by putting other elements into a structure from the Materials Project or the Crystallography Open Database and relaxing it with the learned potential PET-OMat"}, "values": {"host_band_gap_eV": 1.14, "stable_charges": [1, -1], "transition_levels": [{"charges": "+1/-1", "above_valence_band_eV": 0.94, "below_conduction_band_eV": 0.19}]}, "ground_state": {"method": "r²SCAN+rVV10", "program": "our DFT code", "energy_above_hull_meV_per_atom": 20, "magnetic_order": "none"}, "notes_on_the_results": {"notes": ["VASP then ran DD-RSH-CAM on three of the defect's structures and on the perfect cell, with the atoms held. Those are the states that were stable in r²SCAN or might become so, and the hybrid hasn't tested any other charge. The valence-band top is the perfect cell's highest level, moved by r²SCAN's step from its k-point to the true top, and the gap of 1.1 eV is DD-RSH-CAM's by our DFT code. DD-RSH-CAM's share of exact exchange falls from 100% at short range to 8% at long range, which is the inverse of the crystal's electronic permittivity, and is half way between at 0.4 Å.", "As the Fermi level rises through the gap, the defect's charge goes from +1 to −1. (+1/−1) lies 0.94 eV above the valence-band top and 0.19 eV below the conduction-band bottom. It takes more than one electron at once (negative U), and there the charge 0 lies 0.19 eV higher by a hydrogen-like estimate.", "Counting from the valence-band top, the study from r²SCAN+rVV10's energies, in HSE06's gap of 1.0 eV, has (+1/−1) at 0.78 eV. That puts (+1/−1) 0.22 eV below HSE06's conduction-band bottom.", "At a charge of +1, it has 1 As at 1.56 Å and 1 Ga at 1.88 Å. At a charge of −1, it has 1 Ga at 1.63 Å.", "The remaining notes are on the crystal's structure and ground state.", "At its size, the gap in r²SCAN+rVV10 is typically 20 to 40% too narrow, by our tests, and can be under half the real one."]}, "run_times": {"this_property": ["Our DFT code, r²SCAN DFPT permittivity and Born charges with their ground state (8 atoms, 256 k-points, 256-point k-mesh for the density and further k-points of its own for the field's response): 20 s on 16 vCPUs (AMD EPYC).", "Our DFT code, RPA@r²SCAN dielectric matrix at one q-point with its ground state (8 atoms, 4 k-points, 796 empty bands, 150 eV screening cutoff): 10 s on 16 vCPUs (AMD EPYC).", "Our DFT code, DD-RSH-CAM single point (8 atoms, 5×5×5 k-mesh): 31 s on 16 vCPUs (AMD EPYC).", "Our DFT code, DD-RSH-CAM's screened stand-in single point with band energies (8 atoms, 5×5×5 k-mesh, bands at 1 k-point): 34 s on 16 vCPUs (AMD EPYC).", "Our DFT code, r²SCAN single point, 2 runs (8 atoms): 5 s (54 k-points) and 7 s (256 k-points) on 4 vCPUs (AMD EPYC).", "Our DFT code, r²SCAN single point with band energies, 3 runs (8 atoms): from 5 s (128 k-points, bands at 2 k-points) to 11 s (128 k-points, bands at 48 k-points) on 4 vCPUs (AMD EPYC), summing to 21 s.", "Our DFT code, HSE06 single point with band energies (8 atoms, 5×5×5 k-mesh, bands at 1 k-point): 36 s on 16 vCPUs (AMD EPYC).", "Our DFT code, r²SCAN DFPT Γ-point phonons, permittivity and Born charges with their ground state (8 atoms, 256 k-points, 256-point k-mesh for the density and further k-points of its own for the field's response): 33 s on 16 vCPUs (AMD EPYC).", "pydefect, finite-size charge corrections, 12 runs: 2 to 4 s each on 4 vCPUs (AMD EPYC), summing to 29 s.", "Its runs, timed or not, include those on the perfect crystal, and the semilocal search for the defect's structures."]}}